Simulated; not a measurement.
{"material": "amorphous In₀.₈La₀.₂O₁.₅ on monolayer MoTe₂", "family": "amorphous insulators on monolayer channels", "design": {"channel": "MoTe2", "host": "In", "guest": "La", "share": 0.2, "nitrogen": 0}, "what": "one periodic stack of amorphous In₀.₈La₀.₂O₁.₅ and monolayer MoTe₂, with two interfaces", "formula": "In48La12Mo12H8O94Te24", "method": "A stack is periodic, with one perfect trigonal prismatic sheet of 12 formula units between the two faces of a film of the insulator. The film was melted and quenched alone by the learned potential PET-MAD, with every mass set to 25 u, and four hydrogens on each face, which extra anions balance (two H₂O in an oxide). Restraints kept it within 21 Å, the anions apart, and each hydrogen on an anion near its face. That potential, with D3's dispersion, laid the sheet on the film and set the stack's height. Then r²SCAN+rVV10 relaxed its atoms for up to about eight steps at Γ, and r²SCAN at one other k-point lined up the sheet and the film's middle by the potentials at their atoms. The insulator's edges are medians over 6 cells of the glass alone, which PET-MAD quenched and r²SCAN relaxed. They are from PBE0 with 1/ε∞ of exact exchange, in one snapshot of PET-MAD's zero-point and 300 K vibrations. The sheet is cut from the 2H crystal, as r²SCAN+rVV10 relaxes that. Its edges are the free sheet's in HSE06, each moved as spin–orbit coupling moves r²SCAN's. The code is our DFT code, but for the crystal, the spin–orbit shifts and the glass's ε∞, which are VASP's.", "check_against_measurements": {"summary": "This method failed its check, against 20 barriers for holes by photoemission on MoS₂ and WS₂ of one or more layers. A change of insulator was 1.31 eV off (root mean square), where 0.5 was allowed and predicting no change gives 1.28. The values were 1.0 eV off, and the worst, one each of TiO₂ and ZnO, 2.5 eV. Three changes of channel on silica were 0.95 eV off, against 0.57. Six conduction edges by internal photoemission were from 0.4 eV too low to 1.4 eV too high. These figures are from before hydrogen was tethered to the anions in the melt. The channel's gap, which the barrier for electrons subtracts, is unchecked, as are the density, the permittivity and the bonds.", "properties": {}}, "caveats": ["The barriers rest on the dipoles of the film's faces, which the potential and the assumed amount of hydrogen set, and the standard errors leave that out. The potential feels no long-range field, and nothing keeps a film unpolarised. So a stack's barriers are for the film's middle, between faces whose own can differ by 2 eV. An insulator that is grown on a sheet may meet it quite differently, and its screening of the sheet's gap isn't included.", "A stack has a gap if r²SCAN gives it over 0.3 eV at its one k-point. The others are averaged in, and the mean is unsound if they are the majority.", "By our own rule, a cell is partly crystallised if its cations' strongest Bragg peak is over half a perfect crystal's. Glassy ones have 0.15 to 0.4 of it, and some lie between.", "The hybrid's gaps of these glasses can miss those of real films by about 2 eV either way. Silica's is 9.9 eV against a measured 8.9 (Afanas'ev and Stesmans, 2000).", "The quick quench leaves defects in some films, such as molecules of water, or silicon with under four anions."], "this_stack": {"electron_barrier_ev": 0.151, "hole_barrier_ev": 1.653, "r2scan_gap_at_one_k_point_ev": 1.478}, "mean_of_all_stacks": {"electron_barrier_ev": 0.03, "hole_barrier_ev": 1.776, "percent_with_a_gap": 100.0}, "partly_crystallised": false, "strongest_bragg_peak_of_the_cations": 0.282, "closest_pair_across_without_hydrogen": {"atoms": "Te–O", "angstrom": 3.02}, "hydrogens_on_no_anion": 0, "oxygens_with_two_or_more_hydrogens": 0, "quench_ps": 15.0, "structure_from_learned_potential": {"lattice_angstrom": [[12.271, 0.0, 0.0], [-6.135, 10.627, 0.0], [0.0, 0.0, 26.045]], "sites_fractional": [["Mo", 0.1417, 0.6716, 0.062], ["Te", 0.8057, 0.3381, 0.9941], ["Te", 0.8066, 0.3365, 0.1321], ["Mo", 0.3074, 0.0052, 0.0617], ["Te", 0.9723, 0.6699, 0.9949], ["Te", 0.9759, 0.6722, 0.1319], ["Mo", 0.1407, 0.171, 0.0623], ["Te", 0.8075, 0.8385, 0.9931], ["Te", 0.8075, 0.8383, 0.1319], ["Mo", 0.3069, 0.504, 0.0628], ["Te", 0.973, 0.1708, 0.9934], ["Te", 0.9733, 0.1703, 0.1311], ["Mo", 0.4719, 0.8385, 0.0613], ["Te", 0.1415, 0.5036, 0.9938], ["Te", 0.1405, 0.5058, 0.1311], ["Mo", 0.4739, 0.3386, 0.0623], ["Te", 0.1395, 0.0042, 0.9929], ["Te", 0.142, 0.0047, 0.1316], ["Mo", 0.6419, 0.6721, 0.0625], ["Te", 0.3067, 0.3378, 0.9932], ["Te", 0.3071, 0.3379, 0.1317], ["Mo", 0.8073, 0.0044, 0.0623], ["Te", 0.4722, 0.6704, 0.9939], ["Te", 0.4743, 0.673, 0.1306], ["Mo", 0.6387, 0.1742, 0.0613], ["Te", 0.3065, 0.8383, 0.992], ["Te", 0.3066, 0.8379, 0.1309], ["Mo", 0.807, 0.5039, 0.0639], ["Te", 0.4723, 0.1724, 0.992], ["Te", 0.4734, 0.1723, 0.1309], ["Mo", 0.9739, 0.8388, 0.0629], ["Te", 0.6412, 0.5038, 0.9939], ["Te", 0.6408, 0.5054, 0.132], ["Mo", 0.9734, 0.3377, 0.0625], ["Te", 0.6407, 0.0056, 0.9929], ["Te", 0.6387, 0.0082, 0.1279], ["O", 0.0731, 0.4756, 0.4338], ["O", 0.3151, 0.7998, 0.8311], ["In", 0.7757, 0.9145, 0.5606], ["O", 0.6682, 0.6588, 0.4238], ["In", 0.8019, 0.6967, 0.3021], ["In", 0.7338, 0.5317, 0.419], ["O", 0.7402, 0.5191, 0.3374], ["In", 0.1724, 0.4572, 0.304], ["O", 0.5493, 0.9401, 0.7561], ["O", 0.751, 0.0654, 0.8564], ["La", 0.3744, 0.2834, 0.3913], ["O", 0.176, 0.2615, 0.415], ["In", 0.6285, 0.2258, 0.4397], ["La", 0.0623, 0.1313, 0.489], ["O", 0.74, 0.4136, 0.7036], ["In", 0.619, 0.5457, 0.5937], ["O", 0.2008, 0.083, 0.3247], ["In", 0.5361, 0.5377, 0.8265], ["O", 0.6756, 0.1666, 0.2653], ["La", 0.5109, 0.249, 0.6811], ["O", 0.3718, 0.7095, 0.5418], ["In", 0.1804, 0.5177, 0.6854], ["O", 0.2817, 0.5793, 0.3669], ["O", 0.7345, 0.9097, 0.3885], ["In", 0.234, 0.2392, 0.7114], ["O", 0.4138, 0.4832, 0.4253], ["In", 0.7414, 0.0232, 0.4519], ["O", 0.3395, 0.1478, 0.4623], ["O", 0.2898, 0.9049, 0.3459], ["In", 0.9498, 0.7857, 0.8033], ["In", 0.908, 0.3141, 0.411], ["O", 0.099, 0.1672, 0.7732], ["O", 0.9224, 0.8585, 0.3491], ["O", 0.9358, 0.5515, 0.7865], ["In", 0.4272, 0.2346, 0.5308], ["O", 0.7054, 0.7089, 0.5483], ["La", 0.7189, 0.8598, 0.8376], ["O", 0.9264, 0.1493, 0.4248], ["In", 0.6354, 0.1035, 0.8073], ["In", 0.029, 0.6213, 0.4491], ["O", 0.5784, 0.3943, 0.852], ["O", 0.4215, 0.677, 0.6971], ["In", 0.4392, 0.7489, 0.6207], ["O", 0.9223, 0.8935, 0.6029], ["O", 0.0664, 0.2381, 0.8742], ["La", 0.7902, 0.4872, 0.8634], ["O", 0.4525, 0.9248, 0.6289], ["O", 0.1481, 0.4054, 0.613], ["In", 0.181, 0.3695, 0.8095], ["In", 0.4872, 0.0037, 0.3624], ["O", 0.0179, 0.5685, 0.5296], ["O", 0.6347, 0.9382, 0.5194], ["La", 0.5097, 0.6592, 0.368], ["O", 0.246, 0.4542, 0.5151], ["O", 0.4955, 0.2993, 0.269], ["O", 0.8144, 0.9407, 0.7601], ["O", 0.7604, 0.1684, 0.745], ["O", 0.5426, 0.4734, 0.7495], ["O", 0.0064, 0.6977, 0.8672], ["O", 0.0104, 0.3152, 0.3409], ["O", 0.5736, 0.3572, 0.4235], ["In", 0.8718, 0.2481, 0.2784], ["In", 0.3529, 0.0995, 0.2846], ["La", 0.9241, 0.7203, 0.5563], ["In", 0.6477, 0.0208, 0.6869], ["O", 0.3196, 0.4126, 0.31], ["O", 0.9387, 0.7111, 0.2557], ["O", 0.5525, 0.0222, 0.4351], ["O", 0.8522, 0.4067, 0.2768], ["O", 0.2072, 0.6559, 0.742], ["O", 0.6648, 0.6235, 0.6676], ["In", 0.2979, 0.9583, 0.8203], ["In", 0.8585, 0.4515, 0.6377], ["O", 0.3564, 0.1887, 0.7446], ["O", 0.9281, 0.1145, 0.5584], ["O", 0.4679, 0.7406, 0.4379], ["O", 0.0579, 0.347, 0.2387], ["In", 0.4601, 0.5316, 0.6935], ["O", 0.45, 0.5757, 0.6068], ["O", 0.5167, 0.697, 0.8094], ["O", 0.8401, 0.4494, 0.4451], ["O", 0.188, 0.5324, 0.8472], ["O", 0.9774, 0.4099, 0.685], ["In", 0.3011, 0.3819, 0.5858], ["O", 0.2536, 0.0871, 0.8558], ["In", 0.3127, 0.9521, 0.5971], ["O", 0.783, 0.2165, 0.4774], ["In", 0.901, 0.2511, 0.8615], ["O", 0.3855, 0.3506, 0.6549], ["O", 0.6426, 0.8969, 0.2275], ["O", 0.0924, 0.1587, 0.6579], ["O", 0.6567, 0.7293, 0.2972], ["In", 0.714, 0.9204, 0.3087], ["In", 0.2309, 0.7158, 0.3617], ["O", 0.0439, 0.6887, 0.3662], ["In", 0.1136, 0.0394, 0.6068], ["O", 0.2265, 0.7839, 0.4465], ["La", 0.0223, 0.1191, 0.3529], ["O", 0.4846, 0.1676, 0.3466], ["O", 0.6444, 0.6598, 0.8905], ["In", 0.9689, 0.2351, 0.6206], ["In", 0.2296, 0.9527, 0.4762], ["In", 0.668, 0.3197, 0.3114], ["O", 0.6103, 0.2585, 0.5184], ["O", 0.762, 0.3, 0.8285], ["O", 0.6319, 0.1652, 0.6547], ["O", 0.8755, 0.0809, 0.2883], ["O", 0.956, 0.4257, 0.8964], ["In", 0.9199, 0.1362, 0.7461], ["O", 0.0864, 0.9635, 0.431], ["In", 0.1245, 0.6552, 0.8136], ["O", 0.4749, 0.4206, 0.5428], ["O", 0.5264, 0.8954, 0.3153], ["In", 0.9794, 0.5897, 0.2912], ["O", 0.4748, 0.1111, 0.8177], ["O", 0.7591, 0.64, 0.8091], ["In", 0.4303, 0.8509, 0.4848], ["O", 0.4333, 0.153, 0.6], ["O", 0.1596, 0.6162, 0.2883], ["In", 0.8642, 0.37, 0.7532], ["O", 0.9918, 0.3152, 0.7872], ["O", 0.9099, 0.7541, 0.7234], ["O", 0.1414, 0.9138, 0.5489], ["O", 0.2252, 0.1947, 0.5562], ["La", 0.1053, 0.7574, 0.6921], ["In", 0.821, 0.3901, 0.5225], ["O", 0.86, 0.939, 0.4858], ["La", 0.6168, 0.105, 0.5709], ["O", 0.9598, 0.6461, 0.6332], ["O", 0.3826, 0.9999, 0.231], ["In", 0.4135, 0.2504, 0.8213], ["In", 0.228, 0.4502, 0.4336], ["In", 0.7413, 0.5734, 0.7323], ["In", 0.8471, 0.8249, 0.426], ["In", 0.089, 0.0915, 0.8482], ["O", 0.9379, 0.9134, 0.8517], ["O", 0.1345, 0.8398, 0.7807], ["O", 0.8493, 0.31, 0.5885], ["O", 0.3909, 0.9754, 0.5227], ["La", 0.8084, 0.8564, 0.6803], ["O", 0.8486, 0.0877, 0.6707], ["In", 0.4062, 0.7532, 0.7685], ["O", 0.1939, 0.9554, 0.6533], ["O", 0.7553, 0.4891, 0.5768], ["O", 0.3469, 0.3809, 0.8335], ["O", 0.7345, 0.2439, 0.3708], ["O", 0.6501, 0.8789, 0.6305], ["La", 0.4986, 0.6183, 0.501], ["In", 0.5407, 0.9911, 0.242], ["O", 0.2203, 0.6604, 0.6293], ["In", 0.178, 0.5615, 0.5576], ["In", 0.109, 0.8927, 0.3597], ["O", 0.8994, 0.6925, 0.4603], ["O", 0.2534, 0.4211, 0.7292], ["H", 0.5899, 0.8063, 0.228], ["H", 0.0791, 0.2876, 0.2245], ["H", 0.3469, 0.3915, 0.2787], ["H", 0.5087, 0.3295, 0.234], ["H", 0.0428, 0.7547, 0.8957], ["H", 0.2697, 0.5893, 0.8614], ["H", 0.0469, 0.4709, 0.8925], ["H", 0.5871, 0.6495, 0.9178]]}, "structure_after_r2scan": {"lattice_angstrom": [[12.271, 0.0, 0.0], [-6.135, 10.627, 0.0], [0.0, 0.0, 26.045]], "sites_fractional": [["Mo", 0.0915, 0.6885, 0.0627], ["Te", 0.7586, 0.3503, 0.9934], ["Te", 0.7566, 0.3492, 0.1336], ["Mo", 0.264, 0.017, 0.0616], ["Te", 0.9227, 0.6807, 0.9929], ["Te", 0.9246, 0.6844, 0.1325], ["Mo", 0.0907, 0.1875, 0.0621], ["Te", 0.7582, 0.85, 0.991], ["Te", 0.7618, 0.85, 0.1308], ["Mo", 0.2627, 0.5158, 0.0643], ["Te", 0.9239, 0.1846, 0.9924], ["Te", 0.9218, 0.18, 0.1319], ["Mo", 0.416, 0.8433, 0.0616], ["Te", 0.0936, 0.5177, 0.9977], ["Te", 0.0907, 0.518, 0.1313], ["Mo", 0.4186, 0.3444, 0.0625], ["Te", 0.0929, 0.0188, 0.9939], ["Te", 0.0921, 0.0158, 0.1289], ["Mo", 0.5929, 0.6877, 0.0619], ["Te", 0.2574, 0.3508, 0.9925], ["Te", 0.2565, 0.3476, 0.1332], ["Mo", 0.7625, 0.0152, 0.0614], ["Te", 0.4225, 0.6804, 0.9931], ["Te", 0.4267, 0.6852, 0.1324], ["Mo", 0.5891, 0.1909, 0.0619], ["Te", 0.2559, 0.8492, 0.9913], ["Te", 0.2565, 0.8498, 0.1327], ["Mo", 0.7613, 0.5153, 0.0634], ["Te", 0.4239, 0.185, 0.991], ["Te", 0.4228, 0.1833, 0.1327], ["Mo", 0.9215, 0.8462, 0.0608], ["Te", 0.5907, 0.514, 0.9955], ["Te", 0.5903, 0.516, 0.1301], ["Mo", 0.9198, 0.3455, 0.0635], ["Te", 0.5892, 0.0168, 0.9947], ["Te", 0.5895, 0.0179, 0.1253], ["O", 0.0979, 0.4874, 0.4315], ["O", 0.3335, 0.7874, 0.8302], ["In", 0.7915, 0.9159, 0.5626], ["O", 0.6941, 0.6723, 0.4249], ["In", 0.8242, 0.7311, 0.3018], ["In", 0.7552, 0.5417, 0.4173], ["O", 0.7837, 0.5598, 0.3367], ["In", 0.1713, 0.455, 0.3], ["O", 0.557, 0.9311, 0.7518], ["O", 0.7578, 0.0475, 0.8551], ["La", 0.3875, 0.286, 0.3866], ["O", 0.1947, 0.2726, 0.4146], ["In", 0.6427, 0.222, 0.4357], ["La", 0.0911, 0.1358, 0.4854], ["O", 0.7605, 0.4076, 0.704], ["In", 0.6293, 0.5456, 0.5954], ["O", 0.2075, 0.0757, 0.3243], ["In", 0.5521, 0.5265, 0.8279], ["O", 0.6714, 0.157, 0.2718], ["La", 0.5327, 0.2549, 0.6812], ["O", 0.382, 0.7144, 0.5415], ["In", 0.2008, 0.5162, 0.6843], ["O", 0.3028, 0.5806, 0.3576], ["O", 0.7078, 0.9047, 0.3879], ["In", 0.2584, 0.2391, 0.7127], ["O", 0.4391, 0.4891, 0.4203], ["In", 0.7562, 0.0244, 0.4519], ["O", 0.3393, 0.156, 0.4611], ["O", 0.2925, 0.8939, 0.3418], ["In", 0.965, 0.7713, 0.807], ["In", 0.9293, 0.3171, 0.414], ["O", 0.1225, 0.1596, 0.7745], ["O", 0.9277, 0.8844, 0.3525], ["O", 0.9466, 0.5394, 0.786], ["In", 0.4347, 0.2346, 0.5298], ["O", 0.7239, 0.7101, 0.55], ["La", 0.7361, 0.8507, 0.8343], ["O", 0.9427, 0.1468, 0.4235], ["In", 0.6491, 0.0904, 0.8043], ["In", 0.0462, 0.6245, 0.4525], ["O", 0.5911, 0.3839, 0.8573], ["O", 0.4196, 0.6613, 0.6925], ["In", 0.4479, 0.7509, 0.6193], ["O", 0.9255, 0.8846, 0.6085], ["O", 0.0786, 0.2237, 0.8749], ["La", 0.8039, 0.466, 0.8638], ["O", 0.4535, 0.9256, 0.6229], ["O", 0.1672, 0.4082, 0.6114], ["In", 0.1951, 0.3554, 0.8107], ["In", 0.4875, 0.9799, 0.3644], ["O", 0.0298, 0.5662, 0.5314], ["O", 0.6523, 0.9424, 0.5216], ["La", 0.5374, 0.6834, 0.3694], ["O", 0.2667, 0.4612, 0.5124], ["O", 0.4918, 0.2991, 0.2858], ["O", 0.838, 0.9425, 0.7586], ["O", 0.7796, 0.157, 0.7434], ["O", 0.5624, 0.4536, 0.7526], ["O", 0.0239, 0.68, 0.8691], ["O", 0.0153, 0.3246, 0.3416], ["O", 0.6081, 0.3596, 0.4002], ["In", 0.8683, 0.2524, 0.2839], ["In", 0.3581, 0.0816, 0.2887], ["La", 0.9388, 0.7215, 0.5593], ["In", 0.6664, 0.0209, 0.6851], ["O", 0.26, 0.3421, 0.3077], ["O", 0.9939, 0.7589, 0.2767], ["O", 0.5602, 0.0187, 0.4366], ["O", 0.8376, 0.4054, 0.2777], ["O", 0.2186, 0.6519, 0.7404], ["O", 0.6719, 0.6112, 0.6715], ["In", 0.3153, 0.9466, 0.8221], ["In", 0.8761, 0.4481, 0.6373], ["O", 0.3776, 0.1819, 0.744], ["O", 0.9746, 0.1119, 0.5645], ["O", 0.4605, 0.7301, 0.4397], ["O", 0.048, 0.3452, 0.2369], ["In", 0.4792, 0.5319, 0.7046], ["O", 0.4695, 0.585, 0.5988], ["O", 0.5464, 0.6808, 0.7868], ["O", 0.8556, 0.4524, 0.445], ["O", 0.2045, 0.5222, 0.8441], ["O", 0.9933, 0.3951, 0.6821], ["In", 0.3229, 0.3906, 0.5854], ["O", 0.2685, 0.0745, 0.8557], ["In", 0.3152, 0.9619, 0.5944], ["O", 0.7975, 0.2172, 0.4777], ["In", 0.9129, 0.2313, 0.8587], ["O", 0.4081, 0.3624, 0.6563], ["O", 0.6625, 0.915, 0.2251], ["O", 0.1025, 0.1672, 0.6662], ["O", 0.6709, 0.7459, 0.2925], ["In", 0.7244, 0.9368, 0.3085], ["In", 0.2325, 0.705, 0.3597], ["O", 0.0517, 0.6867, 0.3737], ["In", 0.1059, 0.0492, 0.607], ["O", 0.2434, 0.7878, 0.4473], ["La", 0.0494, 0.1382, 0.3477], ["O", 0.4868, 0.1445, 0.3516], ["O", 0.6068, 0.6602, 0.8892], ["In", 0.9842, 0.2418, 0.6209], ["In", 0.2381, 0.9546, 0.4723], ["In", 0.6643, 0.3109, 0.3199], ["O", 0.6185, 0.2635, 0.5115], ["O", 0.7743, 0.2848, 0.8252], ["O", 0.6472, 0.164, 0.6532], ["O", 0.8881, 0.0917, 0.2891], ["O", 0.955, 0.4011, 0.8945], ["In", 0.9513, 0.1334, 0.7379], ["O", 0.0949, 0.9568, 0.4277], ["In", 0.1383, 0.6429, 0.8127], ["O", 0.4935, 0.4238, 0.5405], ["O", 0.5246, 0.8821, 0.3115], ["In", 0.9626, 0.5826, 0.3026], ["O", 0.491, 0.1001, 0.8196], ["O", 0.7708, 0.6305, 0.815], ["In", 0.433, 0.8517, 0.485], ["O", 0.4517, 0.1599, 0.5992], ["O", 0.1412, 0.6046, 0.2908], ["In", 0.8817, 0.3579, 0.752], ["O", 0.0084, 0.3025, 0.7852], ["O", 0.9203, 0.7461, 0.7272], ["O", 0.1458, 0.9213, 0.5448], ["O", 0.2433, 0.2006, 0.559], ["La", 0.1248, 0.7641, 0.6915], ["In", 0.8275, 0.391, 0.5221], ["O", 0.875, 0.9467, 0.487], ["La", 0.6194, 0.1037, 0.5686], ["O", 0.9731, 0.6428, 0.6368], ["O", 0.3919, 0.0066, 0.227], ["In", 0.4306, 0.2394, 0.8224], ["In", 0.256, 0.4657, 0.4302], ["In", 0.76, 0.5638, 0.736], ["In", 0.8792, 0.832, 0.4311], ["In", 0.1034, 0.0784, 0.8488], ["O", 0.9497, 0.9009, 0.8528], ["O", 0.1497, 0.8295, 0.7827], ["O", 0.8624, 0.3072, 0.586], ["O", 0.3987, 0.9858, 0.52], ["La", 0.8063, 0.8386, 0.6828], ["O", 0.8597, 0.0806, 0.665], ["In", 0.419, 0.7431, 0.7655], ["O", 0.1919, 0.9586, 0.6501], ["O", 0.7658, 0.4847, 0.5793], ["O", 0.3637, 0.3707, 0.8333], ["O", 0.7579, 0.2429, 0.3704], ["O", 0.6545, 0.873, 0.6316], ["La", 0.5155, 0.6233, 0.5022], ["In", 0.5439, 0.9882, 0.2401], ["O", 0.2291, 0.6589, 0.6291], ["In", 0.1931, 0.5617, 0.557], ["In", 0.1039, 0.8806, 0.3494], ["O", 0.9153, 0.6931, 0.4662], ["O", 0.2725, 0.4185, 0.7319], ["H", 0.6219, 0.8238, 0.2271], ["H", 0.0615, 0.2777, 0.2259], ["H", 0.2912, 0.3276, 0.2759], ["H", 0.5041, 0.3479, 0.2551], ["H", 0.0624, 0.7347, 0.8982], ["H", 0.2764, 0.5735, 0.8657], ["H", 0.0444, 0.4465, 0.9003], ["H", 0.5332, 0.6504, 0.9069]]}, "definitions": "The barrier for holes is the channel's valence edge less the insulator's, and that for electrons is the insulator's conduction edge less the channel's. By our own rule, the glass's valence edge passes over one filled level for every 20 anions, which in oxides usually puts it 0.2 to 0.7 eV under the highest, and with nitrogen can put it further. Its conduction edge passes over up to as many empty levels that are spread over fewer than ten atoms.", "run_times": ["r²SCAN and HSE06 on the channel in our DFT code, 2 runs (3 to 12 atoms): 17 to 235 s each on 16 vCPUs (AMD EPYC, Intel Xeon).", "melt, quench and vibrations of the glass with PET-MAD, 6 runs (110 atoms): 834 to 1,153 s each on 4 vCPUs (Intel Xeon).", "r²SCAN relaxation of the glass in our DFT code, 6 runs (110 atoms): 163 to 472 s each on 16 vCPUs (AMD EPYC, Intel Xeon).", "levels of the glass in our DFT code, once with HSE06 and twice with dielectric-dependent PBE0, 6 runs (110 atoms): 335 to 518 s each on 16 vCPUs (AMD EPYC).", "melt and quench of the film with PET-MAD, 16 runs (162 atoms): 1,438 to 3,337 s each on 4 vCPUs (AMD EPYC, Intel Xeon).", "relaxation of the sheet on the film with PET-MAD and D3, 16 runs (198 atoms): 345 to 1,039 s each on 4 vCPUs (AMD EPYC, Intel Xeon).", "r²SCAN+rVV10 relaxation of the stack in our DFT code, 16 runs (198 atoms): 108 to 291 s each on 16 vCPUs (AMD EPYC, Intel Xeon)."]}